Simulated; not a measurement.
{"formula": "Rb2CuI3", "space_group": "C2/c", "property": "relaxed structure and formation energy", "method": {"name": "r²SCAN+rVV10", "program": "our DFT code"}, "notes": ["A learned potential took the relaxation's first steps, and DFT finished it. No distortion of lower symmetry was looked for, except any that an order of spins or orbitals brings, so the crystal may be unstable against one.", "The values with spin–orbit coupling rest on a further run, with no atom moved. All the others leave it out. In our tests on six compounds, our DFT code and VASP differed by 0.01 eV per atom on average in the coupling's effect on the formation energy.", "The hull is built from a list of measured and predicted phases of these elements, in the same method. Most of those were relaxed by a learned potential and then loosely by DFT, which in a few left the potential's cell as it was.", "In our tests the cohesive energies of 22 transition metals missed by 0.4 eV per atom on average, and a compound carries its elements' errors in proportion.", "A label such as I1 counts that element's sites, in the structure's order.", "The formation energy is relative to bcc Rb, fcc Cu and solid I₂.", "r²SCAN binds monovalent Cu in halides too weakly against divalent Cu and the metal, by 0.3 to 0.5 eV for each Cu atom in our tests against measurement. So it makes the real CuCl, CuBr and CuI unstable, and halides with less Cu too stable.", "r²SCAN+rVV10 puts Cu's and Ag's filled d levels too high, so such a compound's gap is typically 1 to 2 eV too narrow, and can close."], "structure": {"cell": {"a": 11.997, "b": 8.869, "c": 9.567, "beta": 111.87}, "sites": [["Rb", "8f", 0.1557, 0.2042, 0.155], ["Cu", "4e", 0, 0.5914, 0.25], ["I", "4e", 0, 0.8766, 0.25], ["I", "8f", 0.153, 0.4419, 0.4581]], "relaxed_in": "r²SCAN+rVV10", "before_relaxation": {"source": "a calculated one from the Alexandria database", "space_group": "C2/c", "cell": {"a": 13.158, "b": 8.939, "c": 9.897, "beta": 113.86}, "sites": [["Rb", "8f", 0.1568, 0.1993, 0.157], ["Cu", "4e", 0, 0.6031, 0.25], ["I", "4e", 0, 0.8883, 0.25], ["I", "8f", 0.1529, 0.4536, 0.4482]]}}, "values": {"formation_energy_eV_per_atom": -1.181, "energy_above_hull_meV_per_atom": 24, "cohesive_energy_eV_per_atom": 2.87, "band_gap_eV": 2.86, "gap_is_direct": true, "least_direct_gap_eV": 2.86, "density_g_per_cm3": 4.33, "volume_Å3_per_atom": 39.36, "magnetic_order": "none", "formation_energy_with_spin_orbit_eV_per_atom": -1.167, "band_gap_with_spin_orbit_eV": 2.79, "least_direct_gap_with_spin_orbit_eV": 2.79, "dimensions_of_bonding": 3, "is_polar": false, "nearest_neighbours_Å": {"Cu–I": 2.52, "Rb–I": 3.59}, "neighbours": {"Rb": "8 I at 3.59 to 4.17 Å and 3 Cu (1 at 4.01, 1 at 4.05 and 1 at 4.17 Å)", "Cu": "3 I (2 at 2.52 and 1 at 2.53 Å) [CuI₃ trigonal plane]", "I1": "1 Cu at 2.53 Å and 6 Rb (2 at 3.69, 2 at 3.74 and 2 at 4.17 Å)", "I2": "1 Cu at 2.52 Å and 5 Rb at 3.59 to 4.04 Å"}, "lowest_mixture_of_other_formulas": [{"formula": "RbI", "space_group": "Fm-3m", "share_of_atoms": 0.667, "formation_energy_eV_per_atom": -1.71, "structure_is_from": "the Materials Project"}, {"formula": "Cu4I5", "space_group": "I-4", "share_of_atoms": 0.3, "formation_energy_eV_per_atom": -0.215, "structure_is_from": "OQMD"}, {"formula": "Cu", "share_of_atoms": 0.033}], "energy_above_that_mixture_meV_per_atom": 24}, "notes_on_the_results": {"notes": ["Another structure of this formula, one built by analogy with a form of Rb₂AgI₃, in space group Pnma, lies 10 meV per atom below the crystal. That structure has a formation energy of −1.191 eV per atom and 38.5 Å³ per atom, and is listed with 24 atoms in its primitive cell. On its own mesh of k-points, that structure's gap is 2.5 eV in r²SCAN+rVV10.", "No moments survive from a start with parallel spins.", "The band gap is direct, at Γ."], "on_the_method": {"known_error": "On compounds with a large volume per atom in our tests, it missed measured formation enthalpies by 0.06 eV per atom and volumes by 1.7% on average. Its competing phases and elements may have used any of our builds. Put on one zero, their energies agreed within 0.13 meV per atom in nine of ten, but about one magnetic run in fifty ended in another state."}}, "run_times": {"relaxation_and_ground_state": ["The learned potential PET-MAD, first guess at the structure, which DFT may not use (12 atoms): 16 s on 4 vCPUs (Intel Xeon).", "Our DFT code, r²SCAN+rVV10 single point, 2 runs (12 atoms): 14 s (16 k-points) and 30 s (18 k-points, spin-polarised) on 4 vCPUs (Intel Xeon).", "Our DFT code, r²SCAN+rVV10 relaxation, 2 runs (12 atoms): 14 s (96 k-points, 2 steps) and 28 s (18 k-points, 7 steps) on 16 vCPUs (Intel Xeon).", "Our DFT code, r²SCAN+rVV10 single point with band energies (12 atoms, 18 k-points, bands at 78 k-points): 14 s on 16 vCPUs (Intel Xeon).", "Our DFT code, r²SCAN+rVV10 single point with band energies (12 atoms, 18 k-points, bands at 5 k-points): 19 s on 4 vCPUs (Intel Xeon).", "Our DFT code, r²SCAN+rVV10+SOC single point with band energies (12 atoms, 16 k-points, bands at 11 k-points): 21 s on 16 vCPUs (Intel Xeon).", "Together these used 26 vCPU-minutes."]}}